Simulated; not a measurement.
{"formula": "Y2FeNi3Ge4", "space_group": "P-4m2", "property": "electric field gradients and quadrupole couplings", "method": {"name": "r²SCAN", "program": "our DFT code", "known_error": "In our tests on 74 crystals, none a known magnet or with a U, 83 quadrupole couplings lay typically 10% from the measured ones, but small ones can be far off, and in four salts with nearly degenerate d orbitals Fe's Mössbauer splittings were mostly 1.6 to 3 times too large."}, "notes": ["The gradients are for atoms at rest. Vzz is the tensor's principal value of largest size. A coupling is the size of eQVzz/h, for the isotope's tabulated quadrupole moment Q (Stone, IAEA, INDC(NDS)-0833, 2021). A site's number counts its element's sites in the structure's order.", "The gradients are those of the magnetic state, whose order, uneven filling of the orbitals or slight distortion can give a site a gradient or an asymmetry that the structure's symmetry forbids. Where it makes a site's atoms differ, the largest is given. An NQR line leaves out the hyperfine field of that order, which would split it.", "The remaining notes are on the crystal's structure and ground state.", "r²SCAN puts the magnetic metals Cr, Fe and Co too low in energy beside many of their compounds, so one that has been made can seem unstable, most of all where that element is among its competing phases.", "r²SCAN can give a metal moments that are too large, or that the real one lacks, and can choose the wrong order."], "caution": "Some of these results are doubtful; see the notes after them.", "structure": {"cell": {"a": 4.037, "c": 9.815}, "sites": [["Y", "2g", 0, 0.5, 0.253], ["Fe", "1a", 0, 0, 0], ["Ni", "1b", 0.5, 0.5, 0], ["Ni", "2g", 0, 0.5, 0.6243], ["Ge", "1c", 0.5, 0.5, 0.5], ["Ge", "1d", 0, 0, 0.5], ["Ge", "2g", 0, 0.5, 0.8641]], "relaxed_in": "r²SCAN", "starting_structure": "a calculated one from the Alexandria database"}, "values": {"sites": {"Y": {"Vzz_1e21_V_per_m2": 2.01, "asymmetry": 0.34}, "Fe": {"Vzz_1e21_V_per_m2": -3.24, "asymmetry": 0.0}, "Ni1": {"Vzz_1e21_V_per_m2": -0.65, "asymmetry": 0.0, "isotope": "61Ni", "quadrupole_coupling_size_MHz": 2.55, "highest_NQR_line_MHz": 1.28}, "Ni2": {"Vzz_1e21_V_per_m2": -2.08, "asymmetry": 0.01, "isotope": "61Ni", "quadrupole_coupling_size_MHz": 8.14, "highest_NQR_line_MHz": 4.07}, "Ge1": {"Vzz_1e21_V_per_m2": -8.6, "asymmetry": 0.0, "Vzz_axis": "along c", "isotope": "73Ge", "quadrupole_coupling_size_MHz": 40.8, "highest_NQR_line_MHz": 6.79}, "Ge2": {"Vzz_1e21_V_per_m2": -9.0, "asymmetry": 0.0, "Vzz_axis": "along c", "isotope": "73Ge", "quadrupole_coupling_size_MHz": 42.6, "highest_NQR_line_MHz": 7.11}, "Ge3": {"Vzz_1e21_V_per_m2": -2.24, "asymmetry": 0.94, "Vzz_axis": "at right angles to c", "isotope": "73Ge", "quadrupole_coupling_size_MHz": 10.6, "highest_NQR_line_MHz": 1.63}}}, "ground_state": {"method": "r²SCAN", "program": "our DFT code", "energy_above_hull_meV_per_atom": 20, "magnetic_order": "antiferromagnetic"}, "notes_on_the_results": {"notes": ["By Löwdin's projections, Ge1's p orbital along the axis of Vzz holds 1.17 electrons, and the two across it 0.94 each on average; Ge2's p orbital along the axis of Vzz holds 1.17 electrons, and the two across it 0.94 each on average; Ge3's p orbital along the axis of Vzz holds 1.15 electrons, and the two across it 1.12 each on average. These counts move charge from anions to cations, so they compare only between sites with like neighbours, and to about 0.03 electron. In our tests such counts followed large changes of a gradient, but not always those of about 10%.", "The gradient at Ni1 and Ni2 is less sure than the known error says. In our repeats of gradients over 0.3 × 10²¹ V/m² that passed our other checks, our DFT code's and VASP's sizes differed by over a quarter at 17 of 48 sites of Ni and 12 of 44 of Ir, against 4% of all others.", "At Y, Fe, Ni1 and Ni2, a coarser mesh of k-points may change the gradient by up to a quarter, or by 0.04 × 10²¹ V/m² where it is small.", "Where the asymmetry is near 1, Vzz's sign and axis say little."]}, "run_times": {"this_property": ["Our DFT code, r²SCAN single point with electric field gradients, 2 runs (20 atoms, spin-polarised): 1.7 min (294 k-points) and 2.8 min (576 k-points) on 16 vCPUs (AMD EPYC).", "Our DFT code, r²SCAN single point (20 atoms, 288 k-points, spin-polarised): 2.2 min on 16 vCPUs (AMD EPYC).", "Together these used 1.8 vCPU-hours."]}}